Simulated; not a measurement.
{"material": "amorphous SiO₂/largely crystalline HfO₂ with an oxide layer of 50% B and 50% Ba, at 10.9×10¹⁴ cations/cm²", "family": "thinner and thicker dipole layers between amorphous silica and largely crystalline hafnia", "design": {"dopant": "B", "codopant": "Ba", "share": 50, "cations": 12}, "added_cations_1e14_per_cm2": {"B": 5.44, "Ba": 5.44}, "method": "Learned potentials made this structure. NEP89 quenched the two films, and PET-MAD relaxed them, and then, with every mass set to 25 u, melted the middle of the stack at 5000 K, held it at 3200 K for 4.5 ps, cooled it to 1400 K in 9 ps and then to 100 K, and relaxed it. r²SCAN at 500 eV (PAW, Γ point, dipole correction) then relaxed it for up to 12 steps, towards 0.12 eV/Å. Atoms tagged 0 stayed where the potentials put them, and those tagged 2 moved as one body. The undoped stacks' and crystalline oxides' values were calculated beforehand in the DFT code, with the same PAW files. A threshold shift is the vacuum step of a blank, which is the same stack with a layer of HfO₂, less this stack's. The blank's layer has as many cations as this one. What HSE06 adds to the blank is taken from a blank with eight. No cell was tested for whether bonds still join the silica to the hafnia.", "check_against_measurements": "At this dose the method failed its check. With La, Al and Y, mean shifts from the blank were 0.37 V off, where predicting no shift gives 0.29, though the three came out in the measured order. From the stack with no layer, which wasn't the check's zero, they were 0.20 V off. The measured values were interpolated or scaled from other doses, and the other elements and quantities are unchecked at this one. No measured shift was compared for B. No measured shift was compared for Ba.", "limits": "There is no silicon channel, gate metal or fixed charge, and the layer was put at the interface by hand. The potentials have no explicit long-range electrostatics. PET-MAD's energies favour large dipoles more than r²SCAN's do, so it probably exaggerates differences between layers. The slab's free faces can set its gap. The melt's height is fixed by an assumed volume for each oxide, which the added thickness mostly repeats.", "note": "This is one small glass. Its step scatters from glass to glass by 0.6 to 1.2 V, depending on the layer, so only the mean of many is a prediction. A state's shares are as the DFT code divides it among the atoms, and another division would give other shares.", "zero_of_the_shifts": "The blank only adds HfO₂ to HfO₂, which should shift nothing, yet its vacuum step lies 0.41 ± 0.05 V from that of the stack with no layer, for an unknown cause. So the zero of these shifts is unsure by about that much, and those from the blank were mostly more negative than the measured ones.", "threshold_shift_of_all_cells_V": {"mean": -1.171, "standard_error": 0.091, "cells": 126, "mean_from_the_stack_with_no_layer": -0.758}, "r2SCAN": {"vacuum_step_hafnia_less_silica_eV": 0.405, "slab_gap_eV": 3.78, "highest_filled_state_shares": {"Si": 0.0, "O": 0.96, "Hf": 0.04, "Ba": 0.0, "B": 0.0}, "lowest_empty_state_shares": {"Si": 0.22, "O": 0.71, "Hf": 0.01, "Ba": 0.04, "B": 0.02}, "threshold_shift_V": -1.92, "largest_force_left_eV_per_angstrom": 1.302, "dopants": {"B": {"effective_coordination_number": 2.95, "oxygen_bond_angstrom": 1.375, "share_of_its_oxygens_on_Si": 0.39, "share_of_its_oxygens_on_Hf": 0.56}, "Ba": {"effective_coordination_number": 6.56, "oxygen_bond_angstrom": 2.765, "share_of_its_oxygens_on_Si": 0.48, "share_of_its_oxygens_on_Hf": 0.58}}, "Si_O_Si_bridges": 41, "oxygens_on_one_Si": 15, "O_O_bonds": 0}, "structure_from_the_learned_potentials": {"cell_angstrom": [10.5, 10.5, 31.0], "elements": "Si Si O O O Si O Si Si O O Si O O Si O O O O O O Si O O Si Si Si Si O O O Si O O O O Si O Si O O O O O Si O O O Si O O Si O Si O O Si O O O Si O Si O O O O O Si O Si O Hf O Hf O O O O O O O O O Hf Hf Hf Hf O O O O O O O Hf Hf Hf O O O O O Hf Hf O O O O Hf O Hf O O O Hf O Hf Hf O Hf O O Hf O O O O Hf Hf Hf O Hf O O O O O Hf O Hf O O O Ba B B O O O B O B O O O B O O Ba Ba O Ba O O O O Ba B Ba O", "tags": "110100111011100001001011010000100110001000000011011111000101111100111011111111111121212121222112112221222221222212122122121212212121112121111222111111111111111111111111111", "positions_angstrom": [[6.705, 5.356, 13.969], [5.648, 7.482, 9.737], [6.332, 1.3, 5.486], [2.521, 5.846, 12.825], [5.314, 8.679, 8.693], [4.929, 1.329, 6.339], [3.096, 0.554, 12.524], [7.672, 3.558, 10.743], [1.362, 6.658, 17.144], [9.841, 3.925, 7.213], [6.081, 3.695, 10.815], [7.701, 0.122, 15.186], [1.17, 3.564, 11.748], [1.359, 10.039, 5.732], [8.41, 9.022, 7.68], [3.289, 8.158, 5.912], [5.456, 6.79, 6.709], [8.542, 4.596, 11.633], [3.045, 9.826, 7.925], [9.927, 9.384, 7.251], [4.438, 6.572, 10.31], [8.284, 3.799, 7.674], [0.829, 0.984, 11.315], [9.236, 10.044, 15.111], [10.483, 0.13, 6.377], [8.987, 6.092, 12.104], [7.74, 1.018, 6.26], [6.879, 6.454, 7.403], [4.402, 2.863, 6.419], [0.426, 1.409, 7.247], [6.592, 9.485, 15.192], [3.821, 6.833, 6.692], [3.861, 0.31, 5.649], [5.709, 0.71, 12.013], [5.676, 4.714, 12.89], [8.003, 7.577, 7.075], [0.567, 2.962, 7.639], [3.082, 6.84, 8.17], [1.405, 2.368, 10.573], [7.867, 2.301, 7.246], [8.279, 9.181, 9.272], [9.19, 0.723, 5.506], [6.716, 6.516, 9.023], [3.444, 5.372, 6.065], [4.472, 10.071, 8.698], [1.948, 3.514, 7.064], [7.647, 1.07, 13.799], [4.286, 0.038, 10.225], [2.856, 9.693, 6.295], [7.946, 6.334, 13.338], [8.031, 2.082, 11.41], [3.355, 5.779, 9.355], [6.445, 8.157, 10.978], [7.281, 0.84, 12.206], [8.104, 3.951, 9.266], [0.556, 2.949, 9.257], [3.469, 4.04, 7.015], [2.61, 6.523, 18.202], [7.447, 10.14, 7.042], [7.727, 0.945, 16.577], [4.091, 1.285, 11.391], [1.773, 8.804, 12.231], [1.518, 5.187, 11.773], [0.092, 5.877, 12.337], [3.98, 4.497, 8.52], [5.157, 0.792, 7.873], [2.039, 5.466, 10.243], [8.077, 9.95, 11.799], [1.604, 10.388, 12.366], [7.414, 4.981, 6.978], [7.996, 8.69, 10.78], [8.908, 7.406, 11.151], [0.093, 3.762, 17.621], [2.609, 0.339, 21.104], [7.563, 9.996, 21.325], [0.055, 5.783, 17.538], [9.648, 8.338, 21.834], [9.434, 3.751, 15.911], [7.731, 8.469, 20.043], [4.073, 8.568, 19.897], [1.014, 3.61, 19.583], [2.335, 8.373, 21.867], [2.412, 9.528, 25.506], [5.884, 8.365, 21.849], [2.41, 2.844, 23.98], [2.35, 2.028, 19.96], [5.909, 8.093, 23.986], [1.826, 7.448, 13.926], [4.16, 6.69, 23.5], [5.698, 3.335, 21.951], [9.411, 9.525, 25.511], [7.66, 9.212, 23.693], [2.409, 1.468, 25.453], [0.512, 6.319, 20.188], [0.358, 1.458, 17.159], [4.162, 0.179, 25.078], [2.551, 7.027, 20.243], [9.021, 0.899, 18.109], [2.41, 6.719, 25.456], [0.66, 9.212, 23.69], [0.663, 6.691, 23.499], [5.73, 7.472, 17.924], [0.66, 3.962, 23.688], [5.91, 2.845, 23.98], [7.661, 0.178, 25.079], [2.408, 4.277, 25.507], [7.658, 6.692, 23.5], [2.343, 3.043, 21.823], [4.159, 1.441, 23.496], [7.661, 5.428, 25.079], [0.663, 1.44, 23.495], [9.41, 2.844, 23.98], [2.421, 5.547, 21.604], [5.912, 4.273, 25.509], [9.768, 2.701, 21.708], [4.16, 5.428, 25.081], [7.662, 1.44, 23.496], [5.966, 7.354, 19.877], [0.661, 5.428, 25.078], [9.411, 6.715, 25.453], [0.766, 9.72, 21.435], [4.161, 3.962, 23.692], [4.501, 5.929, 20.239], [9.41, 8.094, 23.984], [0.361, 1.05, 20.294], [4.163, 9.215, 23.689], [9.41, 1.464, 25.449], [7.458, 4.773, 16.893], [2.411, 8.095, 23.983], [4.262, 9.736, 21.558], [0.661, 0.179, 25.076], [5.78, 0.376, 21.214], [4.086, 4.251, 21.391], [3.178, 8.516, 14.765], [5.91, 9.522, 25.514], [0.561, 0.079, 13.69], [9.411, 4.275, 25.508], [3.951, 3.174, 19.714], [9.104, 6.8, 20.659], [9.107, 2.85, 18.496], [0.667, 4.53, 21.401], [5.911, 1.462, 25.448], [7.661, 3.962, 23.69], [5.908, 6.714, 25.455], [4.745, 5.083, 17.207], [9.983, 1.435, 21.299], [10.29, 9.594, 14.356], [5.926, 6.314, 14.961], [4.417, 2.783, 12.193], [7.538, 4.084, 14.599], [8.121, 4.195, 15.901], [0.985, 8.271, 17.261], [1.688, 1.799, 17.309], [7.439, 5.972, 19.827], [9.303, 5.189, 21.714], [2.55, 1.058, 18.079], [0.424, 8.887, 18.377], [1.951, 3.105, 16.935], [0.024, 8.277, 14.325], [9.938, 2.61, 13.704], [5.127, 8.595, 13.294], [1.814, 6.301, 15.651], [7.955, 7.413, 16.577], [1.101, 8.807, 19.588], [9.463, 0.295, 21.899], [2.964, 2.108, 10.342], [9.731, 9.476, 18.249], [3.892, 9.185, 17.183], [5.351, 3.718, 11.996], [7.542, 3.43, 20.412], [7.984, 0.718, 19.771]]}, "structure_after_r2SCAN": {"cell_angstrom": [10.5, 10.5, 31.0], "elements": "Si Si O O O Si O Si Si O O Si O O Si O O O O O O Si O O Si Si Si Si O O O Si O O O O Si O Si O O O O O Si O O O Si O O Si O Si O O Si O O O Si O Si O O O O O Si O Si O Hf O Hf O O O O O O O O O Hf Hf Hf Hf O O O O O O O Hf Hf Hf O O O O O Hf Hf O O O O Hf O Hf O O O Hf O Hf Hf O Hf O O Hf O O O O Hf Hf Hf O Hf O O O O O Hf O Hf O O O Ba B B O O O B O B O O O B O O Ba Ba O Ba O O O O Ba B Ba O", "tags": "110100111011100001001011010000100110001000000011011111000101111100111011111111111121212121222112112221222221222212122122121212212121112121111222111111111111111111111111111", "positions_angstrom": [[6.702, 5.561, 13.902], [5.658, 7.486, 9.747], [6.332, 1.3, 5.486], [2.496, 5.821, 12.893], [5.314, 8.679, 8.693], [4.929, 1.329, 6.339], [3.111, 0.63, 12.514], [7.7, 3.594, 10.737], [1.471, 7.639, 17.05], [9.841, 3.925, 7.213], [6.117, 3.774, 10.876], [7.763, 0.601, 15.027], [1.171, 3.578, 11.754], [1.359, 10.039, 5.732], [8.41, 9.022, 7.68], [3.289, 8.158, 5.912], [5.456, 6.79, 6.709], [8.58, 4.62, 11.625], [3.045, 9.826, 7.925], [9.927, 9.384, 7.251], [4.453, 6.567, 10.305], [8.284, 3.799, 7.674], [0.881, 0.978, 11.204], [9.054, 10.09, 14.861], [10.483, 0.13, 6.377], [9.017, 6.138, 12.034], [7.74, 1.018, 6.26], [6.879, 6.454, 7.403], [4.402, 2.863, 6.419], [0.426, 1.409, 7.247], [6.449, 10.231, 15.194], [3.821, 6.833, 6.692], [3.861, 0.31, 5.649], [5.756, 0.836, 11.91], [5.639, 4.805, 12.926], [8.003, 7.577, 7.075], [0.567, 2.962, 7.639], [3.082, 6.84, 8.17], [1.416, 2.4, 10.566], [7.867, 2.301, 7.246], [8.279, 9.181, 9.272], [9.19, 0.723, 5.506], [6.716, 6.516, 9.023], [3.444, 5.372, 6.065], [4.472, 10.071, 8.698], [1.948, 3.514, 7.064], [7.763, 1.402, 13.572], [4.262, 0.071, 10.213], [2.856, 9.693, 6.295], [7.964, 6.458, 13.214], [8.085, 2.07, 11.145], [3.366, 5.783, 9.358], [6.452, 8.164, 10.986], [7.345, 0.953, 12.063], [8.104, 3.951, 9.266], [0.556, 2.949, 9.257], [3.469, 4.04, 7.015], [2.855, 7.452, 17.878], [7.447, 10.14, 7.042], [8.204, 1.692, 16.141], [4.1, 1.367, 11.365], [1.799, 8.882, 12.227], [1.53, 5.192, 11.788], [0.115, 5.939, 12.279], [3.98, 4.497, 8.52], [5.157, 0.792, 7.873], [2.067, 5.485, 10.266], [8.057, 9.985, 11.784], [1.602, 10.472, 12.331], [7.414, 4.981, 6.978], [8.0, 8.714, 10.78], [8.951, 7.442, 11.068], [0.448, 5.024, 17.25], [2.962, 1.275, 20.543], [7.904, 10.939, 20.892], [0.041, 7.086, 17.782], [10.08, 9.216, 21.239], [9.504, 4.998, 15.75], [8.095, 9.479, 19.542], [4.493, 9.494, 19.444], [1.418, 4.717, 19.125], [2.753, 9.332, 21.39], [2.804, 10.355, 24.971], [6.26, 9.313, 21.348], [2.802, 3.671, 23.445], [2.625, 2.975, 19.433], [6.301, 8.92, 23.451], [1.818, 7.531, 13.854], [4.552, 7.516, 22.965], [6.146, 4.182, 21.406], [9.803, 10.351, 24.975], [8.051, 10.038, 23.158], [2.801, 2.295, 24.918], [1.17, 7.368, 19.971], [0.597, 2.138, 16.281], [4.554, 1.006, 24.542], [3.091, 7.915, 19.922], [9.448, 1.799, 17.754], [2.802, 7.545, 24.92], [1.052, 10.038, 23.155], [1.055, 7.518, 22.964], [5.97, 8.344, 17.484], [1.052, 4.788, 23.152], [6.302, 3.672, 23.445], [8.053, 1.004, 24.544], [2.8, 5.103, 24.972], [8.05, 7.518, 22.964], [2.72, 3.906, 21.303], [4.551, 2.267, 22.961], [8.052, 6.255, 24.544], [1.054, 2.266, 22.959], [9.802, 3.671, 23.445], [2.951, 6.398, 21.25], [6.303, 5.1, 24.974], [10.127, 3.644, 21.209], [4.552, 6.255, 24.546], [8.053, 2.267, 22.96], [6.388, 8.286, 19.386], [1.053, 6.254, 24.543], [9.803, 7.542, 24.918], [1.123, 10.656, 20.968], [4.552, 4.789, 23.157], [5.009, 6.761, 19.785], [9.802, 8.921, 23.449], [0.647, 2.011, 19.704], [4.555, 10.041, 23.154], [9.802, 2.291, 24.914], [7.374, 5.095, 16.955], [2.803, 8.921, 23.448], [4.629, 10.71, 21.092], [1.053, 1.006, 24.541], [6.145, 1.316, 20.702], [4.508, 5.059, 20.898], [3.247, 8.45, 14.69], [6.302, 10.349, 24.979], [0.517, 0.216, 13.598], [9.803, 5.101, 24.972], [4.28, 4.056, 19.151], [9.665, 7.832, 19.786], [9.71, 3.753, 18.036], [1.08, 5.566, 20.999], [6.303, 2.289, 24.912], [8.053, 4.789, 23.155], [6.299, 7.54, 24.92], [4.746, 5.727, 16.999], [10.3, 2.388, 20.758], [10.234, 9.725, 14.228], [5.976, 6.67, 14.765], [4.407, 2.86, 12.201], [7.503, 4.352, 14.68], [8.117, 4.777, 15.91], [1.342, 9.252, 16.803], [1.794, 2.661, 16.728], [7.932, 7.044, 19.017], [9.669, 6.23, 20.881], [2.661, 1.994, 17.562], [0.823, 9.896, 17.941], [2.028, 4.018, 16.469], [0.021, 8.409, 14.249], [10.03, 2.927, 14.084], [5.187, 8.902, 13.302], [1.478, 6.596, 15.757], [8.124, 7.826, 16.3], [1.518, 9.806, 19.11], [9.832, 1.228, 21.373], [2.991, 2.192, 10.323], [10.088, 10.392, 17.866], [4.161, 10.047, 16.87], [5.353, 3.797, 12.034], [7.922, 4.529, 19.751], [8.335, 1.745, 19.332]]}, "run_times": ["melt and quench of 2 cells with the learned potential PET-MAD, 64 runs (171 atoms): 2,115 to 7,243 s each on 4 vCPUs (AMD EPYC, Intel Xeon).", "r²SCAN relaxation, 126 runs (171 atoms): 145 to 894 s each on 16 vCPUs (AMD EPYC, Intel Xeon).", "HSE06 single point, 4 runs (171 atoms): 556 to 896 s each on 16 vCPUs (AMD EPYC, Intel Xeon)."]}